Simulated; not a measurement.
{"formula": "Zr2MoIr", "space_group": "Fm-3m", "property": "Mössbauer parameters", "of": {"nucleus": "193Ir"}, "method": {"name": "r²SCAN", "program": "dft", "known_error": "In our tests its isomer shifts missed 7 measured ones by 0.12 mm/s on average, of a range of 2.5, but none was in an alloy."}, "notes": ["The parameters are for atoms at rest. They are calculated with harder PAW data than usual. Velocities are for the γ ray of 73 keV.", "The isomer shift is against Ir metal, from the density at the nucleus by a straight line that is fitted to the measured shifts of 7 sites. So few sites make the known error itself unsure, and five of them are complex ions, which we calculated in salts of our own choice.", "The values leave out spin–orbit coupling."], "values": {"sites": {"Ir": {"isomer_shift_mm_per_s": 1.44, "quadrupole_splitting_mm_per_s": 0}}}, "structure": {"cell": {"a": 6.591}, "sites": [["Zr", "8c", 0.25, 0.25, 0.25], ["Mo", "4a", 0, 0, 0], ["Ir", "4b", 0.5, 0.5, 0.5]], "relaxed_in": "r²SCAN", "starting_structure": "a calculated one from the Alexandria database"}, "ground_state": {"method": "r²SCAN", "program": "dft", "energy_above_hull_meV_per_atom": 32, "magnetic_order": "none"}, "notes_on_the_results": {"notes": ["By Löwdin's projections, Ir's d orbitals hold 7.93 electrons. These counts move charge from anions to cations, so they compare only between sites with like neighbours, and to about 0.03 electron."]}, "run_times": {"this_property": ["r²SCAN single point with electric field gradients, 2 runs (4 atoms, 800 eV cutoff): 28 s (18×18×18 k-mesh) and 47 s (24×24×24 k-mesh) on 4 vCPUs (AMD EPYC).", "r²SCAN single point (4 atoms, 14×14×14 k-mesh): 7 s on 4 vCPUs (AMD EPYC).", "Together these used 5.5 vCPU-minutes."]}}